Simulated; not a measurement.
{"formula": "CmCl5", "space_group": "P-1", "property": "magnetic ground state among collinear orders", "method": {"name": "r²SCAN+rVV10", "program": "dft", "known_error": "On compounds of Ce, Yb and the actinides in our tests, it told rightly whether a magnet has a net moment or is an antiferromagnet in 29 of 41, and gave moments to 30 of 43 that have no magnetic order."}, "notes": ["The moments are spins alone, and a site's is that within a sphere whose radius is about 0.4 of its atom's shortest bond.", "The values with spin–orbit coupling rest on a further run, with no atom moved and the spins started along c. All the others leave it out.", "Rough estimates, from structures that learned potentials relaxed, put some other structures of this formula higher, and DFT didn't calculate them.", "Nearly all the compounds of Cm from which the hull is built are copies of like elements' compounds, so a missing competing phase is likelier than usual.", "A partly filled 5f shell has several states in r²SCAN, and a calculation can end in one that is up to 0.1 eV per atom above the lowest, with another gap and another ranking of the magnetic orders.", "The moments on curium are the spins alone, without the orbital moment, which opposes the spin and is usually as large or larger. The real moments on curium, and their order, may be quite different, or they may vanish.", "r²SCAN puts the filled 5f levels of curium too high and the empty ones too low, so the real gap may be much wider than r²SCAN's, as it was by 1.5 to 2 eV in our tests of three dioxides."], "caution": "Some of these results are doubtful; see the notes after them.", "structure": {"cell": {"a": 4.07, "b": 5.383, "c": 8.12, "alpha": 94.5, "beta": 96.62, "gamma": 90.44}, "sites": [["Cm", "1a", 0, 0, 0], ["Cl", "1c", 0, 0.5, 0], ["Cl", "2i", 0.1148, 0.3631, 0.5599], ["Cl", "2i", 0.4494, 0.9658, 0.7761]], "relaxed_in": "r²SCAN+rVV10", "starting_structure": "a guess, made by putting other elements into another crystal's structure, with its cell estimated from like compounds, by learned potentials and a fit to DFT's volumes"}, "values": {"magnetic_order": "antiferromagnetic", "kind_of_order_is_decided_in_this_method": true, "net_moment_μB_per_formula_unit": 0.0, "site_moments_μB": {"Cm": [6.66, -6.66]}, "with_spin_orbit": {"sizes_of_spin_moments_μB": {"Cm": 6.49}}, "without_it_on_the_same_k_points": {"sizes_of_spin_moments_μB": {"Cm": 6.66}}, "list_of_orders": [{"order": "spins opposed in all of the Cm–Cm pairs at 4.07 Å, all at 5.38 Å and none at 8.12 Å", "energy_meV_per_magnetic_atom": -6.9}, {"order": "the ground state's order (spins opposed in all of the Cm–Cm pairs at 4.07 Å, all at 5.38 Å and all at 8.12 Å)", "energy_meV_per_magnetic_atom": -6.9}, {"order": "spins opposed in all of the Cm–Cm pairs at 4.07 Å, none at 5.38 Å and all at 8.12 Å", "energy_meV_per_magnetic_atom": -6.0}, {"order": "spins opposed in all of the Cm–Cm pairs at 4.07 Å, none at 5.38 Å and none at 8.12 Å", "energy_meV_per_magnetic_atom": -6.0}, {"order": "parallel spins", "energy_meV_per_magnetic_atom": 0}]}, "ground_state": {"method": "r²SCAN+rVV10", "program": "dft", "energy_above_hull_meV_per_atom": 88}, "notes_on_the_results": {"notes": ["By their coarse meshes of k-points, the list's energies can be several meV off.", "Spins are opposed in all of the Cm–Cm pairs at 4.07 Å and in all at 5.38 Å. The spins form alternating (1 1 −1) layers, 3.1 Å apart. The pairs that Cl bridges at over 140° are Cm–Cl–Cm at 5.38 Å (180°), all opposed.", "This is the lowest state found from 12 collinear starts. The list's distances and energies, per Cm, are from rougher runs with fewer k-points, on the structure relaxed from parallel spins. With the two compared states relaxed and with the full k-points, this state lies 6.9 meV per Cm below parallel spins. The list leaves out further states, from −0.9 up."]}}